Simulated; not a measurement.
{"formula": "KNiF3", "space_group": "Pm-3m", "property": "relaxed structure and ground state", "method": {"name": "revPBE", "program": "dft", "in_general": "The crystal is relaxed with density functional theory in a plane-wave PAW code, using revPBE, a GGA functional, with spin. DFT starts from a learned potential's guess (PET-MAD or PET-OMat) where that lies near the starting structure, and from the starting structure too where the guess goes far. A few collinear magnetic orders are tried wherever a moment survives, and the relaxation keeps the starting symmetry unless such an order lowers it. All this is at 0 K, for perfectly ordered crystals, without zero-point energy, spin–orbit coupling, a Hubbard U or long-range dispersion forces."}, "values": {"volume_Å3_per_atom": 14.03, "density_g_per_cm3": 3.66, "formation_energy_eV_per_atom": -2.104, "band_gap_eV": 1.58, "least_direct_gap_eV": 1.58, "magnetic_order": "antiferromagnetic", "net_spin_moment_μB_per_formula_unit": 0.0, "largest_atomic_spin_moment_μB": 1.59}, "structure": {"cell": {"a": 4.124}, "sites": [["K", "1a", 0, 0, 0], ["Ni", "1b", 0.5, 0.5, 0.5], ["F", "3c", 0, 0.5, 0.5]], "relaxed_in": "revPBE", "starting_structure": "a measured one from the Crystallography Open Database", "before_relaxation": {"space_group": "Pm-3m", "cell": {"a": 4}, "sites": [["K", "1a", 0, 0, 0], ["Ni", "1b", 0.5, 0.5, 0.5], ["F", "3c", 0, 0.5, 0.5]]}}, "measured": ["Measured at an unlisted temperature: a = 4.000 Å (Wyckoff, The Structure of Crystals, second edition, 1931; COD 5910032). Cells that old were often given in kX units, and so may be 0.2% too short. The relaxed volume is 9.6% larger."], "notes_on_the_results": {"notes": ["Relaxed KNiF₃: space group Pm-3m, 5 atoms in the primitive cell, 14.03 Å³ per atom, 3.66 g/cm³", "Neighbours: K has 12 F at 2.92 Å [KF₁₂ cuboctahedron]. Ni has 6 F at 2.06 Å [NiF₆ octahedron]. F has 2 Ni at 2.06 Å (180° apart) and 4 K at 2.92 Å. The shortest K–Ni distance is 3.57 Å.", "Formation energy: −2.104 eV per atom, from bcc K (space group Im-3m), ferromagnetic fcc Ni (space group Fm-3m) and F₂ molecules.", "Magnetism: antiferromagnetic, with no net moment. Spins are opposed in all of the Ni–Ni pairs at 4.12 Å and in none at 5.83 Å. The spins form alternating (111) layers, 2.4 Å apart. The pairs that F bridges at over 140° are Ni–F–Ni at 4.12 Å (180°), all opposed. The moments within atomic spheres, whose radii are about 0.4 of each atom's shortest bond and so grow with it, are Ni ±1.59 μB.", "This is the lowest state found from five collinear starts. On the structure relaxed from parallel spins, rougher runs with fewer k-points give the states these energies in meV per Ni, by the share of Ni–Ni pairs that are opposed: this order (all at 4.14 Å), −156; 2/3 at 4.14 Å, −109; 1/3 at 4.14 Å, −57; parallel, 0. With each relaxed and with the full k-points, this state lies 159 meV per Ni below parallel spins. The list leaves out the state without moments, which lies at +580.", "Band gap (revPBE): 1.58 eV, direct. That is in the zone of the magnetic cell, which is twice as large as the crystal's primitive cell and folds its bands."]}, "run_times": {"this_calculation": ["revPBE single point, 9 runs: from 3 s (5 atoms, 256 k-points, light settings) to 10 s (10 atoms, 128 k-points, spin-polarised, light settings) on 4 vCPUs, summing to 49 s.", "revPBE relaxation, 2 runs (spin-polarised, 5 steps): 5 s (5 atoms, 7×7×7 k-mesh) and 5 s (10 atoms, 4×4×4 k-mesh) on 4 vCPUs (AMD EPYC).", "revPBE single point with band energies, 3 runs (10 atoms, 7×7×7 k-mesh, spin-polarised): from 5 s (bands at 6 k-points) to 7 s (bands at 33 k-points) on 4 vCPUs (AMD EPYC), summing to 18 s.", "Together these used 5.1 vCPU-minutes."]}}